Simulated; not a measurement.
{"formula": "UPCl10", "space_group": "P-1", "property": "refractive index and optical absorption", "method": {"name": "r²SCAN+rVV10 by independent particles, moved to HSE06's gap, without excitons, local fields, phonons or spin–orbit coupling", "program": "dft", "known_error": "We have no test on magnets, and in our tests on 54 other crystals with direct gaps over 1.2 eV, it missed the refractive index measured below the gap by 3% on average."}, "notes": ["Spin–orbit coupling, which is left out, splits a partly filled f shell, and may change the gap and this spectrum markedly.", "The onsets share the error of HSE06's gap. We have no test on such magnets, and in our tests on four magnetic dioxides of actinides HSE06 missed the measured gap by 0.3 eV on average.", "Coordinates of k are in the reciprocal axes of the conventional cell.", "The remaining notes are on the crystal's structure and ground state.", "A partly filled 5f shell has several states in r²SCAN, and a calculation can end in one that is up to 0.1 eV per atom above the lowest, with another gap and another ranking of the magnetic orders. In our tests against measurement, r²SCAN bound uranium's fluorides and chlorides too strongly, by 0.06 to 0.24 eV per atom, and most at its highest valences.", "The ground state's moments on uranium are the spins alone, without the orbital moments that spin–orbit coupling brings. The real moments on uranium, and their order, may be quite different, or they may vanish.", "r²SCAN puts the filled 5f levels of uranium too high and the empty ones too low, so the real gap may be much wider than r²SCAN's, as it was by 1.5 to 2 eV in our tests of three dioxides.", "With spin–orbit coupling a gap in r²SCAN+rVV10 is usually too narrow, so it needn't be nearer the real one than the gap without.", "r²SCAN+rVV10 can choose the wrong magnetic order, or give one to a crystal that really has none."], "caution": "Some of these results are doubtful; see the notes after them.", "structure": {"cell": {"a": 6.946, "b": 7.313, "c": 13.542, "alpha": 90.06, "beta": 92.1, "gamma": 105.7}, "sites": [["U", "1a", 0, 0, 0], ["U", "1b", 0, 0, 0.5], ["P", "2i", 0.3754, 0.5882, 0.2601], ["Cl", "2i", 0.1239, 0.2968, 0.6071], ["Cl", "2i", 0.1034, 0.0044, 0.1798], ["Cl", "2i", 0.1154, 0.5223, 0.1906], ["Cl", "2i", 0.1391, 0.8069, 0.6246], ["Cl", "2i", 0.2496, 0.319, 0.9777], ["Cl", "2i", 0.2595, 0.8299, 0.9539], ["Cl", "2i", 0.3321, 0.0843, 0.4186], ["Cl", "2i", 0.3382, 0.5816, 0.402], ["Cl", "2i", 0.4723, 0.1597, 0.778], ["Cl", "2i", 0.4799, 0.5946, 0.7762]], "relaxed_in": "r²SCAN+rVV10", "starting_structure": "a calculated one from the Materials Project"}, "values": {"refractive_index_at_long_wavelengths": 1.78, "electronic_permittivity": 3.16, "refractive_index_at_589_nm": 1.81, "refractive_index_at_589_nm_by_polarisation": {"at 33° from a": 1.8, "at 55° from b": 1.81, "at 35° from c": 1.81}, "birefringence_at_long_wavelengths": 0.012, "birefringence_at_589_nm": 0.013, "abbe_number": 35, "onset_of_direct_absorption_at_1_per_μm_eV": 5.02, "onset_above_band_gap_eV": 1.25, "onset_of_direct_absorption_at_10_per_μm_eV": 5.14, "direct_absorption_at_589_nm_per_μm": 0, "efficiency_of_an_ideal_solar_cell_0.5_μm_thick_by_direct_absorption_percent": 0.0}, "measured": ["Measured on UPCl10 (phase not stated): refractive index 1.697 (at 589 nm, least principal value).", "Measured on UPCl10 (phase not stated): refractive index 1.7 (at 589 nm, middle principal value).", "Measured on UPCl10 (phase not stated): refractive index 1.736 (at 589 nm, greatest principal value)."], "ground_state": {"method": "r²SCAN+rVV10", "program": "dft", "energy_above_hull_meV_per_atom": 0, "magnetic_order": "ferromagnetic", "kind_of_order_is_decided_in_this_method": false}, "notes_on_the_results": {"notes": ["Every transition is moved up by 2.18 eV, which makes the least direct gap 3.80 eV, as in HSE06. The band gap in HSE06 is 3.77 eV, and without phonons nothing is absorbed between the two.", "The transition across r²SCAN+rVV10's least direct gap, at the zone-boundary point k = (0, 0.5, 0), is forbidden or nearly so: its Kane energy 2|p|²/m is under 0.01 eV. The first transition at that point whose mean Kane energy is 1 eV or more lies 3.02 eV higher.", "Direct absorption that is under 1 per μm, but can still matter in a thick piece, begins at the least direct gap of 3.80 eV.", "The polarisations' onsets lie close together: their spread, from where one reaches 1 per μm to where all do, is 0.04 eV.", "Up to 11 eV, the mean ε₂, smoothed by 0.1 eV, has 5 peaks, of which the lowest in energy and the most prominent are 2.9 at 5.4 eV, 2.8 at 7.2 eV, 4.5 at 9.3 eV and 3.0 at 10.7 eV.", "The shift exceeds the gap that it corrects, so the strength of the absorption near the edge is uncertain. Where that absorption is strong, the index is uncertain too, even at long wavelengths. In a magnet one shift for all transitions is crude, and those within an ion's own shell, which colour many such crystals, are missing. With uranium, spin–orbit coupling could lower the edge by anything from almost nothing to about 1.2 eV, and no value from this spectrum is corrected for that. If p, d or f levels of uranium form a band edge, spin–orbit coupling mixes them, which can brighten a weak or forbidden transition, though not one that parity forbids. r²SCAN+rVV10 misplaces the f levels of uranium, so the transitions from or to them are unreliable.", "The remaining notes are on the crystal's structure and ground state.", "The magnetic order is undecided, since the lowest states are too close to rank with confidence.", "The gap depends on the order: in r²SCAN+rVV10 and on the same k-points, another state, with opposed spins and no net moment, has a gap that is 0.07 eV wider."]}, "run_times": {"this_property": ["HSE06 single point with band energies, 2 runs (24 atoms, 12 k-points, bands at 7 k-points, spin-polarised): 7.8 to 8.1 min each on 32 vCPUs (AMD EPYC).", "PBEsol+U single point, 2 runs (24 atoms, 6 k-points, spin-polarised): 25 to 30 s each on 4 vCPUs (AMD EPYC).", "PBEsol+U search for the lowest filling of the orbitals (24 atoms, 6 k-points, spin-polarised, light settings): 4.7 min on 4 vCPUs (AMD EPYC).", "r²SCAN+rVV10 single point with independent-particle optics, 2 runs (24 atoms, 80 k-points, spin-polarised): 3.2 min (1 k-point for the optics, 68 empty bands) and 68 min (142 empty bands, k·p interpolation between the k-points) on 16 vCPUs (AMD EPYC).", "Together these used 28 vCPU-hours."]}}